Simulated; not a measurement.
{"formula": "Mg2In", "space_group": "Pnma", "property": "orbital make-up of the electronic states", "method": {"name": "r²SCAN, with Löwdin's projections of the states", "program": "our DFT code", "known_error": "In our tests on 61 crystals, our DFT code and VASP agreed within 0.05 eV on a centre and 1 point on a share nine times in ten, but another choice of orbitals often changes a share by 10 to 60% of itself, and typically moves a centre by 0.1 eV, or by 0.3 for an early metal's d and 0.7 for a metal's p."}, "notes": ["Our DFT code projects the states on free atoms' orbitals, made orthogonal by Löwdin's method, and our own script averages over energy, so counts and shares are approximate.", "A shell's centre is the mean energy of the middle 80% of its filled states, over all its element's atoms, and its marks are the means around their 10% and 90% points. Its count includes its share of the bonds, so a formally empty shell has one too.", "Energies are from the Fermi level, and states are counted down to −17 eV. A shell may have gaps between its marks, so its centre is a mean and needn't be a level. Weight in a distant band can pull a mark far out, and the centre too.", "Densities of states are of both spins, and are converged to about 5%, except beside narrow peaks and in dips. Those at the Fermi level are averaged over about 0.1 eV, so beside a steep edge they take in its tail.", "These states are calculated without spin–orbit coupling, which would split In 5p."], "caution": "Some of these results are doubtful; see the notes after them.", "structure": {"cell": {"a": 6.333, "b": 4.557, "c": 9.349}, "sites": [["Mg", "4c", 0.0918, 0.25, 0.2353], ["Mg", "4c", 0.1454, 0.25, 0.5742], ["In", "4c", 0.1578, 0.25, 0.9036]], "relaxed_in": "r²SCAN", "starting_structure": "a calculated one from the Alexandria database"}, "values": {"filled_shells": {"In 5s": {"electrons_per_atom": 1.6, "centre_eV": -5.59, "lower_mark_eV": -8.0, "upper_mark_eV": -1.8}, "In 5p": {"electrons_per_atom": 3.3, "centre_eV": -2.66, "lower_mark_eV": -5.7, "upper_mark_eV": -0.6}}, "states_at_the_fermi_level_per_eV_per_atom": 0.36, "mean_states_per_eV_per_atom_in_ranges_from_the_fermi_level": {"−1.5 to 0 eV": 0.35, "−0.3 to 0 eV": 0.35, "0 to 0.3 eV": 0.39, "0 to 1.5 eV": 0.4}, "shares_at_the_fermi_level_percent": {"In 5p": 43, "In 5s": 8, "the rest": 48}, "states_at_the_fermi_level_per_eV_per_atom_of_its_element": {"In 5s": 0.09, "In 5p": 0.47}}, "ground_state": {"method": "r²SCAN", "program": "our DFT code", "energy_above_hull_meV_per_atom": 11, "magnetic_order": "none"}, "notes_on_the_results": {"notes": ["Within 1.5 eV of the Fermi level the density of states, per eV and atom and averaged over about 0.1 eV, is highest (0.44) at +1.10 eV. Within 1.5 eV of the Fermi level it is lowest (0.32) at −1.40 eV.", "The rest of the states lies in shells that aren't named, such as most elements' outer s, or in no orbital, as between the atoms. At the Fermi level it is so large that the named shells are a poor description. Most metals' empty p shells aren't projected on, so their neighbours' counts and shares take in part of that weight.", "The remaining notes are on the crystal's structure and ground state.", "The crystal lies 11 meV per atom above another structure of this formula, one from the Materials Project in space group P-62m."]}, "run_times": {"this_property": ["Our DFT code, r²SCAN single point with density of states (12 atoms, 192 k-points, 1,155-point k-mesh for the density of states): 23 s on 16 vCPUs (Intel Xeon)."]}}